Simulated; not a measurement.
{"film": "Ir", "face": "Ir(211)", "precursor": "Ir(C2H4)2(acac)", "co_reactants": ["Si2H6"], "abbreviations": {"Hacac": "acetylacetone (enol), C5H8O2", "acac": "acetylacetonate, C5H7O2"}, "about": "A calculated cycle of thermal atomic layer deposition (ALD), in growth on one face of the film itself, so it says nothing of nucleation on another material. Its values are calculated, and use a measurement only where they say so. The precursor and the process may never have been tried, and volatility wasn't calculated. * marks an adsorbed species, (g) a gas and (s) a solid. Formulas show which atoms are joined, and no multiple bonds.", "caveat": "In rev-vdW-DF2's tests of this slab with Cl, CO and an adatom, a finer k-mesh than the energies' moved an energy of adsorption by up to 0.008 eV (0.4%), a wider cell (where the site was the same) by 0.009 eV (0.5%), and more held layers by 0.02 eV (1.2%), where the percentages are of those energies' mean size.", "series": ["Thermal ALD on Ir(211) with Si2H6, in which the metal's precursor changes", "Thermal ALD on Ir(211) from Ir(C2H4)2(acac), in which the co-reactant changes", "Thermal ALD from Ir(C2H4)2(acac) and Si2H6, in which the film or its face changes"], "conditions": "Ir(C2H4)2(acac) at 10 Pa for 2 s, then Si2H6 at 100 Pa for 10 s, each followed by 5 s in vacuum.", "method": {"slab": "The slab was cut from the crystal at rev-vdW-DF2's lattice (a = 3.859 Å), and is 8.5 Å thick, with its lowest 50% of atoms held. It has (111) terraces three atoms wide, between (100) steps.", "dft": "Plane-wave PAW DFT in our DFT code. Each adsorbed fragment and each step was calculated alone on a slab about 11 to 14 Å wide. Learned potentials proposed poses and paths, and rev-vdW-DF2 gave the structures and the adsorbates' harmonic vibrations. r²SCAN+rVV10, optB88-vdW and RPBE are single points on those. optB88-vdW is close kin to rev-vdW-DF2, so their agreement shows little. RPBE has no dispersion, and can leave a molecule unbound on those structures, which acts as a false barrier to its landing, so its kinetics means little for bulky precursors.", "network": "The steps were listed by rule: the loss of each ligand, the scissions of small fragments, chosen transfers of H and of ligands, and the ways to volatile products. A step outside that list may be faster. A metal complex or silane that any of our cycles doses is taken only in the pose in which it lands, even where a step makes it on the face. Some have a form that is lower by 0.2 to about 2 eV, so such a step can be far too slow. A larger ligand breaks down only by the one or two routes that a rough search with the learned potential PET-MAD found easiest, and takes H in one order. That choice matters: for one Ru precursor, adding other cycles' carbon fragments cut the growth 7 to 600 times, and the precursor's own deposition thousands of times.", "rates": "Harmonic transition-state theory, on the adsorbates' own modes less a saddle's lowest, with those under 50 cm⁻¹ raised to that, and ideal gases with their full entropy. There's no tunnelling, and equivalent paths count once. Diffusion and a molecule's landing in its adsorbed state are assumed to have no barrier. An atom joins or leaves a solid, with no barrier, as a bare adatom. On a flat face a lone one usually lies well above the solid, so the last ligand may leave more easily at a real step or island. A metal atom can also do so with one of the face's O, as at a kink, and in a further run with one halogen. Either can give etching, which may or may not be real. Where DFT's layers of a compound film's own elements, or of Al or Zn, gather into islands, atoms also pass straight between those and the solids, which can speed etching as well as growth, though a step's values are a lone adatom's. Other atoms first have to leave theirs.", "simulation": "Our own mean-field rate equations, with 15 sites a nm² and nothing fitted to measurements, ran from the clean face for up to 100 cycles. Residues can go on building up for thousands, so even a growth that isn't marked as still changing may later fall, or stop. By-products never return, one with a metal, Si or B but no C or H leaves no faster than its vapour pressure in that functional allows (where it isn't also a reactant, and the calculated solids and 100 Pa of O2 can make it up; RPBE's is often many powers of ten above the others', and can give false etching), and the face keeps its structure. In a cycle, residues stay on top and block the face, and a solid that their chemical potentials favour is only noted. The precursor was also run by itself, on the steps that all its cycles on this face share, and once more with its metal's carbides, nitrides, oxides and phosphides free to grow and one atomic layer of the film within reach. Any carbon of its own can also become graphite, with no barrier, in a third such run, and in no other. In those three its own O, and its N except on a nitride, are crowded as its other fragments are. No other solid has a surface of its own, so the model can miss the growth of an oxide that ends a real window. The cycles ended sooner only where they repeated exactly, or were very slow to integrate. Any others are marked as still changing if their deposit varied by over 5% plus 0.005 atoms a nm² in the last 30, unless they swing. A swing's mean can depend on the time steps. Si or B that nothing takes up stays adsorbed, so its dose limits itself by assumption. Bare foreign adatoms that are under 1e-20 a site name no solid, unless the face also holds islands of them, or bare carbon chains.", "crowding": "A fragment's binding weakens as in DFT's layers of it, or of one with the same two or more atoms other than H, and steeply beyond the densest, which a small cell can make too sharp for a large ligand. Any other, and NH3, is raised by the layer's spreading pressure times its van der Waals footprint, and if it's volatile by at most its binding. Any attraction in DFT's layers is left out, unless single atoms gather into islands. A gas with a calculated vapour pressure counts as volatile above 1e-4 Pa, a sharp switch that can itself start or stop the growth. Only this cycle's own layers lend their curves, so another cycle on this face may crowd the same fragment differently. A molecule that may lie on top of the layer takes almost no room, so one that evaporates slowly can pile up past a layer. A metal complex's saddle is raised as its reactants are, and any other by the mean of its two sides. There are no hydrogen bonds between unlike species, so NH3 and H2O are hindered too much. In 5678 of our rev-vdW-DF2 calculations of a fragment or a saddle in a layer of another, made after this rule was chosen, the mean rise was 0.52 eV, and 0.80 eV by this rule, whose mean error was 0.50 eV (77% of the rises' mean size). 40% of those layers were of O, CO, Cl or F, and 75% on pure metals. A full layer can jam, since a step's products need their whole size in it, which can give a false lack of growth. Growth can be very sensitive to those sizes: making one residue 7% smaller cut one cycle's a hundredfold, and giving fragments that differ only in H their own sizes, in place of one, moved some onsets by over 200 K, in several functionals alike. The model also assumes that H crowds only H, that bare metal atoms crowd only each other, that a co-reactant's own O, N, halogen, Si, B, Al or Zn species crowd only each other (but for O beside a halide or oxide precursor), and that all the rest crowd each other. In DFT's layers those groups do crowd each other. The assumption stands in for a real layer's defects and for reactions on top of it, so the groups' amounts can add up to more than a real face holds. One further run has a single group. Where a layer was calculated in two cells, and its lone fragment binds more strongly in the wider one than in the narrower, that gain is left out, as is any smaller repulsion."}, "checks_against_measurements": ["This model missed our pass mark against published processes (70% of each outcome right, and temperatures within 50 K, better than guessing their median and 75% in order). So did an earlier version, whose cases guided its changes. It ran at its own doses, on flat faces, and is fitted to no case, but wasn't built blind to any. Growth counted, self-limited or not, at any temperature that the paper tried, unless one foreign solid stayed favoured. The figures are rev-vdW-DF2's. Its new cases are too few for a pass. Of 6 processes that grew the metal, it grew it in 3, but all of those are just old cases with one more dose. In 6 that grew an oxide or a nitride, it grew no metal, but nothing else either. For 7 precursors, its temperatures of decomposition were a mean 219 K from the published ones (42% of the absolute temperature; +162 K with its sign), or 120 K (23%; +40 K) if their carbon can become graphite, against 85 K for guessing their median. Many of the published ones are only upper bounds, and one is disputed. On the old cases, which are no test of the changes, it grew the metal in 19 of the 24 that did (RPBE in 4, and rev-vdW-DF2 in 2 if every adsorbate crowds every other), and wrongly in 3 of the 11 that didn't. It was off by 78 K (16%; +58 K) in 18 lowest reported temperatures of growth, against 47 K for guessing, and by 267 K (50%; +255 K) in 8 of decomposition, or 126 K (24%; +37 K) with graphite, against 86 K. Temperatures outside 50 to 650 °C count as those ends, and without graphite 9 of the 15 precursors didn't decompose below 650 °C. Most of the processes that grew the metal burn the ligands of Ru, Rh or Ir, and none confirms the model's growth from a chloride, or of a silicide or an aluminide.", "Against the tabulated enthalpies of 26 whole reactions of 12 precursors (halides, carbonyls and RuO₄), for each molecule of precursor, the mean absolute error was 1.57 eV (47% of the mean size) in rev-vdW-DF2, 1.59 (47%) in r²SCAN+rVV10, 1.94 (57%) in optB88-vdW and 1.76 (52%) in RPBE. Every one was too far uphill in every method, so the methods' spread doesn't show this error. VASP repeated three of them in all but RPBE, and was a further 0.05 to 0.36 eV uphill (2% to 13% of the error). In rev-vdW-DF2, 93 differences between them of over 0.3 eV (5.1 on average) were 15% off, and 95% had the right sign. So rev-vdW-DF2 missed our pass mark (0.5 eV and 15%). For 3 that burn two precursors' ligands, the mean absolute error was 5.53 eV (8.9% of the mean size) in rev-vdW-DF2, 4.46 (7.1%) in r²SCAN+rVV10, 5.67 (9.1%) in optB88-vdW and 4.88 (7.8%) in RPBE. So rev-vdW-DF2 missed our pass mark (the same).", "Against 15 barriers of small molecules on Ru, Rh, Ir and NiAl, derived from measurements (three are those of functionals that match molecular beams, one of them RPBE), the mean absolute error was 0.41 eV (46% of the mean size) in rev-vdW-DF2, 0.50 (55%) in r²SCAN+rVV10, 0.35 (39%) in optB88-vdW and 0.16 (18%) in RPBE. On average rev-vdW-DF2 put the 7 from the gas 0.56 eV (77%) too low, the 5 splittings on the surface 0.29 eV (31%) too low and the 3 recombinations 0.28 eV (22%) too high. In rev-vdW-DF2, 29 differences between them of over 0.2 eV (0.87 on average) were 58% off, and 86% had the right sign. So rev-vdW-DF2 missed our pass mark (0.2 eV and 25%, with differences under 50% off and 85% right in sign). RPBE met it. Trends between faces are barely tested. No measured case had a halogen, a precursor or a large ligand, or was on Mo or a silicide.", "Against 9 binding energies of H, O and small molecules on Ru, Rh and Ir, derived from measurements, the mean absolute error was 0.33 eV (29% of the mean size) in rev-vdW-DF2, 0.49 (43%) in r²SCAN+rVV10, 0.33 (29%) in optB88-vdW and 0.29 (25%) in RPBE. In rev-vdW-DF2, all of them were too strong. RPBE's error is mostly that of NH₃ and two alkanes, which it binds too weakly or not at all. In rev-vdW-DF2, 7 differences between them of over 0.2 eV (0.61 on average) were 25% off, and 100% had the right sign. So rev-vdW-DF2 missed our pass mark (0.2 eV and 25%, with differences under 50% off and 85% right in sign). Trends between faces are barely tested. No measured case had a halogen, a precursor or a large ligand, or was on Mo or a compound."], "this_network": {"fragments": 71, "steps": {"with a saddle": 93, "with no saddle on their lowest proposed path": 3, "with an estimated top": 1, "dropped, since a fragment of theirs falls apart by itself": 5}, "layers": 14}, "how_steps_are_given": "Each functional's list is the reaction energy and the barrier (electronic, in eV), and log10 of the rate constant per second at 200, 300 and 400 °C. All are for the bare face, and count from reactants that lie apart, so crowding changes them. A rate is the constant times each reactant's coverage, and a landing's is for one site at its dose's pressure. The bonds and the prefactor are rev-vdW-DF2's, and the prefactor goes with the electronic barrier at 300 °C. The lists of fastest steps rank only scissions, chosen transfers and desorption, and not additions or most other reverse steps, which may be faster.", "cycle": {"simulation": "rev-vdW-DF2's at 400 °C", "outcome": "no growth of Ir, with solid SiC favoured", "route": "A closed route for one unit of film, which doesn't run at any useful rate. It's pieced together from the commonest steps in any of that simulation's cycles, with a preference for taking up a co-reactant and for ordinary by-products. On balance this route takes up no Si2H6.", "net": {"reaction": "Ir(C2H4)2(acac)(g) → Ir(s) + 2 CH2CO(g) + 2 C2H4(g) + 1/2 C2H2(g) + H2(g)", "electronic energy, and free energy at 200, 300 and 400 °C with each gas at 1 bar, in eV": {"rev-vdW-DF2": [4.17, 0.2, -0.51, -1.21], "r²SCAN+rVV10": [4.64, 0.67, -0.04, -0.74], "optB88-vdW": [4.16, 0.19, -0.52, -1.22], "RPBE": [3.35, -0.62, -1.33, -2.03]}, "agreement": "The functionals agree on the sign at 300 °C, where they differ by up to 1.29 eV, or 215% of its mean size.", "by_other_methods": {"about": "Enthalpy at 298 K, partly from measurement. The gases and the solid's free atoms are in each method, in Gaussians, with rev-vdW-DF2's vibrations. The atoms condense by their elements' measured enthalpies of sublimation (CRC Handbook, 2000), and a compound forms from its elements in rev-vdW-DF2. It has no spin–orbit coupling, whose lowering of a heavy atom would put deposition further downhill. No rate or simulation uses it. Against the tabulated enthalpies of 12 reductions of gaseous halides and oxides by H₂, the mean absolute error was 0.46 eV (20% of the mean size) in ωB97M-V, 0.55 (23%) in ωB97M(2) and 0.35 (15%) in CCSD(T). So ωB97M-V missed our pass mark (0.5 eV and 15%). On the 26 reactions by which the slabs' methods were checked, the mean absolute error was 0.72 eV (21% of the mean size) in ωB97M-V, 0.85 (25%) in ωB97M(2) and 0.32 (9.4%) in CCSD(T). On the 3 that burn ligands, the mean absolute error was 1.68 eV (2.7% of the mean size) in ωB97M-V, 1.68 (2.7%) in ωB97M(2) and 0.32 (2.1%) in CCSD(T) (on the 1 that gave a value). No scored case had Rh or Ir.", "enthalpy_at_25_°C_eV": {"CCSD(T)": 3.93, "ωB97M-V": 3.67, "ωB97M(2)": 4.42}}}, "doses": [{"dose": "Ir(C2H4)2(acac)", "sum": "Ir(C2H4)2(acac)(g) → Ir(s) + 2 CH2CO(g) + 2 C2H4(g) + 1/2 C2H2(g) + H2(g)", "steps": [{"step": "Ir(C2H4)2(acac)(g) → Ir(C2H4)2(acac)*", "rev-vdW-DF2": [-3.2, 0.0, 3.6, 3.6, 3.6], "r²SCAN+rVV10": [-3.92, 0.0, 3.6, 3.6, 3.6], "optB88-vdW": [-3.1, 0.0, 3.6, 3.6, 3.6], "RPBE": [-0.46, 0.0, 1.6, 0.8, 0.2]}, {"step": "Ir(C2H4)2(acac)* → Ir(C2H4)2* + acac*", "note": "Its top is the highest of several saddles.", "rev-vdW-DF2": [-2.22, 0.04, 13.0, 13.1, 13.1], "r²SCAN+rVV10": [-2.28, 0.17, 12.3, 12.7, 13.0], "optB88-vdW": [-2.11, 0.0, 13.0, 13.1, 13.1], "RPBE": [-2.51, 0.0, 13.0, 13.1, 13.1], "bonds_at_the_saddle": "Ir–O 2.66 Å", "log10_prefactor": 13.5}, {"step": "acac* → CH3C(CH)O* + CH3CO*", "rev-vdW-DF2": [-0.55, 0.65, 6.5, 7.7, 8.5], "r²SCAN+rVV10": [-0.6, 0.68, 6.2, 7.4, 8.3], "optB88-vdW": [-0.56, 0.64, 6.7, 7.8, 8.6], "RPBE": [-0.72, 0.66, 6.5, 7.6, 8.5], "bonds_at_the_saddle": "C–C 2.10 Å", "log10_prefactor": 13.4}, {"step": "Ir(C2H4)2* → Ir(C2H4)* + C2H4*", "rev-vdW-DF2": [-0.76, 0.13, 11.2, 11.5, 11.7], "r²SCAN+rVV10": [-0.77, 0.11, 11.4, 11.7, 11.8], "optB88-vdW": [-0.78, 0.15, 11.0, 11.3, 11.5], "RPBE": [-0.96, 0.13, 11.2, 11.5, 11.7], "bonds_at_the_saddle": "Ir–C 2.31 Å", "log10_prefactor": 12.6}, {"step": "CH3C(CH)O* → CH3CO* + CH*", "rev-vdW-DF2": [-0.5, 1.0, 2.5, 4.3, 5.5], "r²SCAN+rVV10": [-0.59, 1.05, 2.0, 3.9, 5.2], "optB88-vdW": [-0.44, 1.09, 1.6, 3.5, 4.9], "RPBE": [-0.51, 1.11, 1.4, 3.4, 4.7], "bonds_at_the_saddle": "C–C 1.78 Å", "log10_prefactor": 13.1}, {"step": "Ir(C2H4)* → Ir* + C2H4*", "rev-vdW-DF2": [0.06, 0.67, 5.2, 6.5, 7.3], "r²SCAN+rVV10": [0.06, 0.67, 5.3, 6.5, 7.3], "optB88-vdW": [0.07, 0.67, 5.2, 6.5, 7.3], "RPBE": [0.22, 0.84, 3.5, 5.0, 6.1], "bonds_at_the_saddle": "Ir–C 3.08 Å", "log10_prefactor": 12.4}, {"step": "CH3CO* → CH2CO* + H*", "times": "2", "rev-vdW-DF2": [0.04, 1.0, 3.5, 5.1, 6.2], "r²SCAN+rVV10": [0.0, 0.93, 4.3, 5.7, 6.8], "optB88-vdW": [0.1, 1.11, 2.3, 4.1, 5.4], "RPBE": [0.13, 1.13, 2.2, 4.0, 5.3], "bonds_at_the_saddle": "C–H 1.49 Å", "log10_prefactor": 13.9}, {"step": "CH2CO* → CH2CO(g)", "times": "2", "rev-vdW-DF2": [2.22, 2.22, -6.1, -2.2, 0.6], "r²SCAN+rVV10": [2.44, 2.44, -8.5, -4.1, -1.1], "optB88-vdW": [2.17, 2.17, -5.6, -1.8, 0.9], "RPBE": [1.55, 1.55, 1.0, 3.7, 5.6], "log10_prefactor": 17.3}, {"step": "C2H4* → C2H4(g)", "times": "2", "rev-vdW-DF2": [2.01, 2.01, -4.3, -0.7, 1.8], "r²SCAN+rVV10": [2.26, 2.26, -7.0, -2.9, -0.1], "optB88-vdW": [1.94, 1.94, -3.6, -0.1, 2.3], "RPBE": [1.32, 1.32, 3.0, 5.3, 7.0], "log10_prefactor": 17.0}, {"step": "CH* → C* + H*", "rev-vdW-DF2": [0.05, 0.94, 4.4, 6.0, 7.1], "r²SCAN+rVV10": [-0.08, 0.89, 4.9, 6.4, 7.4], "optB88-vdW": [0.09, 0.99, 3.9, 5.5, 6.7], "RPBE": [0.12, 0.99, 3.9, 5.5, 6.7], "bonds_at_the_saddle": "C–H 1.51 Å", "log10_prefactor": 14.2}, {"step": "2 C* → C2*", "times": "1/2", "rev-vdW-DF2": [-0.08, 1.4, -1.5, 1.1, 2.9], "r²SCAN+rVV10": [0.02, 1.51, -2.7, 0.1, 2.1], "optB88-vdW": [-0.02, 1.4, -1.5, 1.1, 2.9], "RPBE": [0.0, 1.43, -1.9, 0.8, 2.6], "bonds_at_the_saddle": "C–C 2.25 Å", "log10_prefactor": 13.4}, {"step": "C2* + H* → CHC*", "times": "1/2", "rev-vdW-DF2": [-0.2, 0.87, 3.8, 5.4, 6.6], "r²SCAN+rVV10": [-0.09, 0.95, 2.9, 4.7, 6.0], "optB88-vdW": [-0.26, 0.87, 3.8, 5.4, 6.6], "RPBE": [-0.26, 0.87, 3.8, 5.4, 6.6], "bonds_at_the_saddle": "C–H 1.53 Å", "log10_prefactor": 13.1}, {"step": "CHC* + H* → C2H2*", "times": "1/2", "rev-vdW-DF2": [0.36, 0.86, 3.9, 5.5, 6.6], "r²SCAN+rVV10": [0.43, 0.92, 3.3, 5.0, 6.2], "optB88-vdW": [0.29, 0.86, 3.9, 5.5, 6.6], "RPBE": [0.38, 0.87, 3.8, 5.4, 6.6], "bonds_at_the_saddle": "C–H 1.50 Å", "log10_prefactor": 13.1}, {"step": "C2H2* → C2H2(g)", "times": "1/2", "rev-vdW-DF2": [3.42, 3.42, -18.4, -12.2, -7.8], "r²SCAN+rVV10": [3.82, 3.82, -22.6, -15.7, -10.8], "optB88-vdW": [3.21, 3.21, -16.2, -10.4, -6.3], "RPBE": [2.56, 2.56, -9.3, -4.6, -1.4], "log10_prefactor": 17.9}, {"step": "2 H* → H2*, with no saddle by assumption", "note": "Many starts of H2* fell apart as they relaxed on the learned potential PET-MAD, so the simulation lets it split and rejoin with no saddle, beside any path that has one. DFT didn't test that.", "reaction_energy_eV": {"rev-vdW-DF2": 1.48, "r²SCAN+rVV10": 1.76, "optB88-vdW": 1.35, "RPBE": 1.31}}, {"step": "H2* → H2(g)", "rev-vdW-DF2": [0.06, 0.06, 11.6, 11.6, 11.5], "r²SCAN+rVV10": [0.07, 0.07, 11.5, 11.5, 11.4], "optB88-vdW": [0.07, 0.07, 11.4, 11.4, 11.4], "RPBE": [-0.02, 0.0, 12.4, 12.2, 12.1], "log10_prefactor": 12.1}, {"step": "Ir* → Ir(s)", "reaction_energy_eV": {"rev-vdW-DF2": -0.52, "r²SCAN+rVV10": -0.51, "optB88-vdW": -0.49, "RPBE": -0.47}}]}]}, "competing_reactions": {"fastest_steps_of_each_reactant_and_ligand": {"Ir(C2H4)2(acac)*": [{"step": "Ir(C2H4)2(acac)* → Ir(C2H4)2* + acac*", "values": "as above"}, {"step": "Ir(C2H4)2(acac)* → Ir(C2H4)(acac)* + C2H4*", "note": "Its top is the highest of several saddles.", "rev-vdW-DF2": [-2.37, 0.22, 11.0, 11.5, 11.8], "r²SCAN+rVV10": [-2.45, 0.33, 9.9, 10.5, 11.0], "optB88-vdW": [-2.33, 0.14, 11.8, 12.2, 12.4], "RPBE": [-2.54, 0.0, 13.0, 13.1, 13.1], "bonds_at_the_saddle": "Ir–C 2.11 Å", "log10_prefactor": 13.4}, {"step": "Ir(C2H4)2(acac)* → Ir(CH3C(O)CC(CH3)O)(C2H4)2* + H*", "rev-vdW-DF2": [-1.66, 0.83, 6.0, 7.5, 8.5], "r²SCAN+rVV10": [-1.76, 0.93, 4.9, 6.6, 7.7], "optB88-vdW": [-1.49, 0.8, 6.4, 7.8, 8.8], "RPBE": [-1.42, 0.57, 8.8, 9.8, 10.5], "bonds_at_the_saddle": "C–H 1.52 Å", "log10_prefactor": 14.8}, {"step": "Ir(C2H4)2(acac)* → Ir(C2H4)2(acac)(g)", "rev-vdW-DF2": [3.2, 3.2, -14.2, -8.2, -4.0], "r²SCAN+rVV10": [3.92, 3.92, -21.9, -14.5, -9.4], "optB88-vdW": [3.1, 3.1, -13.1, -7.3, -3.2], "RPBE": [0.46, 0.46, 13.0, 13.1, 13.1], "log10_prefactor": 19.9}], "C2H4*": [{"step": "C2H4* → CH2CH* + H*", "rev-vdW-DF2": [-0.37, 0.27, 10.9, 11.2, 11.5], "r²SCAN+rVV10": [-0.5, 0.19, 11.7, 11.9, 12.0], "optB88-vdW": [-0.31, 0.34, 10.1, 10.6, 10.9], "RPBE": [-0.34, 0.3, 10.6, 11.0, 11.2], "bonds_at_the_saddle": "C–H 1.53 Å", "log10_prefactor": 13.6}, {"step": "C2H4* → 2 CH2*", "rev-vdW-DF2": [-0.19, 1.06, 2.4, 4.3, 5.7], "r²SCAN+rVV10": [-0.26, 1.05, 2.5, 4.4, 5.7], "optB88-vdW": [-0.18, 1.08, 2.1, 4.1, 5.5], "RPBE": [-0.22, 1.05, 2.5, 4.4, 5.7], "bonds_at_the_saddle": "C–C 2.05 Å", "log10_prefactor": 13.6}, {"step": "C2H4* → C2H4(g)", "values": "as above"}], "acac*": [{"step": "acac* → CH3C(O)CC(CH3)O* + H*", "rev-vdW-DF2": [-0.38, 0.55, 8.3, 9.2, 9.8], "r²SCAN+rVV10": [-0.44, 0.57, 8.1, 9.0, 9.7], "optB88-vdW": [-0.37, 0.57, 8.2, 9.1, 9.7], "RPBE": [-0.48, 0.51, 8.8, 9.6, 10.1], "bonds_at_the_saddle": "C–H 1.49 Å", "log10_prefactor": 14.1}, {"step": "acac* → CH3C(CH)O* + CH3CO*", "values": "as above"}]}, "the_precursor_alone": {"about": "One dose and purge of the precursor on the clean face at 400 °C, in rev-vdW-DF2's simulation.", "gases_given_off_less_taken_up_per_nm2": {"H2(g)": 12, "CO(g)": 3.4, "Ir(C2H4)2(acac)(g)": -1.7, "C2H4(g)": 0.52, "CH2CO(g)": 0.016, "C2H2(g)": 0.0058}, "left_on_each_nm2": {"C2*": 5.5}, "one_of_its_routes": "Ir(C2H4)2(acac)(g) → Ir(s) + 2 C2H4(g) + 2 CO(g) + 7/2 H2(g) + 3/2 C2*", "steps": [{"step": "Ir(C2H4)2(acac)(g) → Ir(C2H4)2(acac)*", "values": "as above"}, {"step": "Ir(C2H4)2(acac)* → Ir(C2H4)2* + acac*", "values": "as above"}, {"step": "acac* → CH3C(O)CC(CH3)O* + H*", "values": "as above"}, {"step": "CH3C(O)CC(CH3)O* → CH3C(O)CC(CH2)O* + H*", "rev-vdW-DF2": [-0.12, 0.86, 4.5, 5.8, 6.7], "r²SCAN+rVV10": [-0.32, 0.89, 4.1, 5.5, 6.5], "optB88-vdW": [0.01, 0.89, 4.2, 5.6, 6.6], "RPBE": [0.61, 1.15, 1.4, 3.2, 4.6], "bonds_at_the_saddle": "C–H 1.93 Å", "log10_prefactor": 13.4}, {"step": "CH3C(O)CC(CH2)O* → CH3C(O)CC(CH)O* + H*", "rev-vdW-DF2": [-0.3, 0.63, 7.4, 8.3, 9.0], "r²SCAN+rVV10": [-0.48, 0.54, 8.4, 9.1, 9.7], "optB88-vdW": [-0.16, 0.77, 5.9, 7.1, 8.0], "RPBE": [-0.13, 0.81, 5.5, 6.8, 7.7], "bonds_at_the_saddle": "C–H 1.43 Å", "log10_prefactor": 13.9}, {"step": "CH3C(O)CC(CH)O* → CH2C(O)CC(CH)O* + H*", "rev-vdW-DF2": [-0.44, 0.71, 6.0, 7.1, 7.9], "r²SCAN+rVV10": [-0.49, 0.65, 6.6, 7.6, 8.3], "optB88-vdW": [-0.41, 0.79, 5.1, 6.3, 7.2], "RPBE": [-0.4, 0.91, 3.8, 5.3, 6.3], "bonds_at_the_saddle": "C–H 1.37 Å", "log10_prefactor": 13.3}, {"step": "CH2C(O)CC(CH)O* → CH2C(O)CCO* + CH*", "rev-vdW-DF2": [-0.09, 1.33, 0.4, 2.8, 4.5], "r²SCAN+rVV10": [-0.07, 1.38, -0.2, 2.3, 4.1], "optB88-vdW": [-0.05, 1.35, 0.2, 2.6, 4.3], "RPBE": [-0.26, 1.31, 0.6, 3.0, 4.6], "bonds_at_the_saddle": "C–C 2.25 Å", "log10_prefactor": 14.5}, {"step": "Ir(C2H4)2* → Ir(C2H4)* + C2H4*", "values": "as above"}, {"step": "CH2C(O)CCO* → CHC(O)CCO* + H*", "rev-vdW-DF2": [-0.11, 0.64, 8.2, 9.2, 9.9], "r²SCAN+rVV10": [-0.22, 0.67, 7.8, 8.9, 9.6], "optB88-vdW": [-0.02, 0.67, 7.8, 8.9, 9.6], "RPBE": [-0.21, 0.47, 10.0, 10.7, 11.2], "bonds_at_the_saddle": "C–H 1.48 Å", "log10_prefactor": 14.8}, {"step": "CHC(O)CCO* → CHC(C)O* + CO*", "rev-vdW-DF2": [-1.73, 0.51, 8.3, 9.2, 9.9], "r²SCAN+rVV10": [-1.87, 0.59, 7.5, 8.5, 9.3], "optB88-vdW": [-1.75, 0.46, 8.8, 9.6, 10.2], "RPBE": [-2.02, 0.45, 9.0, 9.8, 10.3], "bonds_at_the_saddle": "C–C 1.93 Å", "log10_prefactor": 13.7}, {"step": "CHC(C)O* → CCO* + CH*", "rev-vdW-DF2": [-0.02, 0.92, 4.3, 5.9, 7.1], "r²SCAN+rVV10": [-0.06, 0.97, 3.8, 5.5, 6.7], "optB88-vdW": [0.04, 0.9, 4.4, 6.1, 7.2], "RPBE": [0.0, 0.91, 4.3, 5.9, 7.1], "bonds_at_the_saddle": "C–C 2.20 Å", "log10_prefactor": 14.0}, {"step": "Ir(C2H4)* → Ir* + C2H4*", "values": "as above"}, {"step": "C2H4* → C2H4(g)", "times": "2", "values": "as above"}, {"step": "CCO* → CO* + C*", "rev-vdW-DF2": [-1.06, 0.35, 9.6, 10.2, 10.7], "r²SCAN+rVV10": [-1.23, 0.32, 9.9, 10.5, 10.9], "optB88-vdW": [-1.14, 0.31, 10.0, 10.6, 11.0], "RPBE": [-1.28, 0.14, 11.8, 12.0, 12.2], "bonds_at_the_saddle": "C–C 1.76 Å", "log10_prefactor": 13.3}, {"step": "CO* → CO(g)", "times": "2", "rev-vdW-DF2": [2.45, 2.45, -9.7, -5.3, -2.3], "r²SCAN+rVV10": [2.71, 2.71, -12.5, -7.6, -4.2], "optB88-vdW": [2.4, 2.4, -9.1, -4.8, -1.9], "RPBE": [2.14, 2.14, -6.4, -2.6, 0.1], "log10_prefactor": 16.2}, {"step": "CH* → C* + H*", "times": "1/2", "values": "as above"}, {"step": "CH* + C* → CHC*", "times": "3/2", "rev-vdW-DF2": [-0.23, 1.12, 1.4, 3.5, 4.9], "r²SCAN+rVV10": [-0.16, 1.18, 0.8, 3.0, 4.5], "optB88-vdW": [-0.19, 1.12, 1.4, 3.4, 4.9], "RPBE": [-0.15, 1.17, 0.9, 3.0, 4.5], "bonds_at_the_saddle": "C–C 2.28 Å", "log10_prefactor": 13.3}, {"step": "CHC* → C2* + H*", "times": "3/2", "rev-vdW-DF2": [0.2, 1.07, 3.0, 4.9, 6.1], "r²SCAN+rVV10": [0.09, 1.04, 3.3, 5.1, 6.3], "optB88-vdW": [0.26, 1.13, 2.4, 4.3, 5.7], "RPBE": [0.26, 1.14, 2.4, 4.3, 5.6], "bonds_at_the_saddle": "C–H 1.53 Å", "log10_prefactor": 14.3}, {"step": "2 H* → H2*, with no saddle by assumption", "times": "7/2", "values": "as above"}, {"step": "H2* → H2(g)", "times": "7/2", "values": "as above"}, {"step": "Ir* → Ir(s)", "values": "as above"}]}, "by_thermodynamics": {"about": "Each reactant's most favourable overall reaction by itself or with the film, whatever its rate, among the calculated solids and this network's gases, by rev-vdW-DF2's free energy at 300 °C.", "Ir(C2H4)2(acac)": {"reaction": "Ir(C2H4)2(acac)(g) → Ir(s) + 17/4 C(s) + CO2(g) + 15/4 CH4(g)", "electronic energy, and free energy at 200, 300 and 400 °C with each gas at 1 bar, in eV": {"rev-vdW-DF2": [-4.35, -6.82, -7.28, -7.73], "r²SCAN+rVV10": [-4.37, -6.84, -7.31, -7.76], "optB88-vdW": [-4.28, -6.75, -7.21, -7.66], "RPBE": [-4.21, -6.68, -7.14, -7.59]}, "agreement": "The functionals agree on the sign at 300 °C, where they differ by up to 0.17 eV, or 2% of its mean size."}, "Si2H6": {"reaction": "6 Ir(s) + Si2H6(g) → 2 Ir3Si(s) + 3 H2(g)", "electronic energy, and free energy at 200, 300 and 400 °C with each gas at 1 bar, in eV": {"rev-vdW-DF2": [-3.38, -4.38, -4.56, -4.74], "r²SCAN+rVV10": [-3.64, -4.63, -4.82, -5.0], "optB88-vdW": [-3.03, -4.03, -4.21, -4.39], "RPBE": [-3.05, -4.04, -4.22, -4.41]}, "agreement": "The functionals agree on the sign at 300 °C, where they differ by up to 0.61 eV, or 14% of its mean size."}}, "decomposition_in_the_gas": {"method": "Single points in Gaussian bases in our DFT code, on PBE0-D3(BJ) structures, for the single steps that a search with the learned potential OrbMol-v2 found likeliest. Saddles have transition-state theory's rates, and bonds that break without one a ceiling, from rejoining at every collision. The rates are for 10 Pa of the vapour in 100 Pa of N2, and are forward ones alone, so less is lost where the products rejoin. Surfaces, chains and routes of several steps aren't counted, and can be far faster. Against 5 measured rates of silanes' and aluminium alkyls' eliminations at high pressure, the rates were off by a mean factor of 18.1 in ωB97M-V, 19.8 in PBE0-D3(BJ) and 86.0 in r²SCAN-D4. As free-energy barriers, in ωB97M-V, 8 differences between them of over 0.2 eV (0.68 on average) were 29% off, and 100% had the right sign. So ωB97M-V missed our pass mark (tenfold, with differences under 50% off and 85% right in sign). No transition metal's rate was checked, nor the slowing at low pressure. These rates aren't in the simulation.", "Ir(C2H4)2(acac)": {"no_result": "It isn't given here."}, "Si2H6": {"fastest_at_400_°C": "Si2H6 → SiH4 + SiH2", "doubts": ["Some of these results are doubtful; see the notes after them."], "log10 of the calculated channels' forward rate per second at 200, 300 and 400 °C": {"ωB97M-V": [-7.6, -3.8, -1.2], "PBE0-D3(BJ)": [-9.8, -5.4, -2.5], "r²SCAN-D4": [-9.9, -5.5, -2.6], "ωB97M(2)": [-8.0, -4.1, -1.5], "CCSD(T)": [-8.0, -4.1, -1.5]}, "notes_on_the_results": {"doubts": ["This molecule is one of the check's. At 327 °C and high pressure, ωB97M-V's rate for single molecules is 25 times too fast."]}}}}, "simulated_growth": {"about": "Simulated every 25 °C. Growth is the metal's atoms a nm² in the last cycle, and counts from 0.15. It's unlimited, as in chemical vapour deposition, if it's over 30 or if a dose of the precursor by itself still deposits over a quarter as much after 200 to 1,900 s of it, on the shared steps, which lack any traps or routes that this cycle's add. That deposit may then still be changing, by tenfold or more. What one reactant deposits otherwise is named at about that share, and etching is a net loss of the metal. Such rates assume an endless supply of gas. Self-limited growth needn't be saturated, since the cycle may clear the residues that stop a reactant by itself. A window is where growth is self-limited, the metal's share of the deposit is within 9 at.% of the film's, the precursor doesn't go on depositing with its residues, and no foreign solid is named. One is named only if it's favoured at the end of every dose (in unlimited growth, of the precursor's), among the elements and the incomplete set of compounds, nearly all binary, that were calculated. The face also has to hold over one atom a nm² of each of its foreign elements, even if only in whole ligands, so a solid may be favoured within a window too. Of several, the one that gains most for each of its atoms is named, though another may be more stable. All four functionals put every checked deposition from a halide, a carbonyl or RuO4 too far uphill, by about half of its enthalpy's mean size, so a lack of growth, or etching, may be false even where they agree.", "doubt": "In the model all sites are alike, and each fragment and top has the best place that was found, so on this face every site can act as the step's edge, and the terraces have no paths of their own. The precursor's carbon has no sink in the model's main runs, so any that stays shuts the face, and limits the growth by assumption. A lack of deposition by the precursor alone, or a window's upper end, is therefore no sign that it's stable. In the other limit, if its carbon can also become graphite with no barrier, which may be too easy, the precursor alone first goes on depositing at 200 °C in rev-vdW-DF2. Only bare C atoms and chains become graphite, so any other fragments can jam the face, and delay that by over 100 K.", "rev-vdW-DF2": {"outcomes": {"50 to 650 °C": "no growth of Ir, with solid SiC favoured"}, "°C": [100, 150, 200, 250, 300, 350, 400], "Ir in a cycle": [0, 0, 0, 0, 0, 0, 0], "Ir from the precursor alone, with no sink for its carbon": [0, 0, 0, 0, 0, 0, 0], "Ir from the precursor alone, if its residues can form solids, and its carbon graphite, with no barrier": [0, 0.017, 5.7, 8.9, 83, 1200, 8700], "C left in broken ligands by its first dose": [15, 15, 14, 12, 11, 11, 11], "at_400_°C_where_the_cycles_give_no_growth": {"left_on_each_nm2": {"Si*": 17, "C2*": 5.5}, "most_limiting_step": "None was found within a few cycles, but making C2H2* → C2H2(g) ten times faster both ways helps later. Over the last 20 of 200 more cycles the mean growth is 0.0066 with that haste, and 4.4e-05 without. No other step was followed so long."}}, "r²SCAN+rVV10": {"outcomes": {"50 to 650 °C": "no growth of Ir, with solid SiC favoured"}, "°C": [100, 150, 200, 250, 300, 350, 400], "Ir in a cycle": [0, 0, 0, 0, 0, 0, 0], "Ir from the precursor alone, with no sink for its carbon": [0, 0, 0, 0, 0, 0, 0], "Ir from the precursor alone, if its residues can form solids, and its carbon graphite, with no barrier": [0, 0, 0.027, 6.0, 8.1, 61, 810], "C left in broken ligands by its first dose": [15, 14, 15, 14, 12, 11, 11], "at_400_°C_where_the_cycles_give_no_growth": {"left_on_each_nm2": {"Si*": 17, "C2*": 6.2}, "most_limiting_step": "None was found within a few cycles, but making C2H2* → C2H2(g) ten times faster both ways helps later. Over the last 20 of 200 more cycles the mean growth is 0.0032 with that haste, and 0.00039 without. No other step was followed so long."}}, "optB88-vdW": {"outcomes": {"50 to 650 °C": "no growth of Ir, with solid SiC favoured"}, "°C": [100, 150, 200, 250, 300, 350, 400], "Ir in a cycle": [0, 0, 0, 0.007, 0.01, 0.02, 0.064], "Ir from the precursor alone, with no sink for its carbon": [0, 0, 0, 0.014, 0.017, 0.025, 0.064], "Ir from the precursor alone, if its residues can form solids, and its carbon graphite, with no barrier": [0, 0.005, 0.017, 9.7, 22, 330, 3900], "C left in broken ligands by its first dose": [16, 16, 15, 12, 11, 11, 11], "at_400_°C_where_the_cycles_give_no_growth": {"left_on_each_nm2": {"Si*": 17, "C2*": 5.5}, "most_limiting_step": "C2H2* → C2H2(g), in the dose and purge of Ir(C2H4)2(acac). Its barrier on the bare face is 3.21 eV. Made ten times faster both ways, it raises the growth a few cycles later from 0.064 to 0.26, the most of 21 tried that pile up no residue. Over the last 20 of 200 more cycles the mean growth is 0.26 with that haste, and 0.064 without."}}, "RPBE": {"outcomes": {"50 to 650 °C": "no growth of Ir, with solid Ir3Si4 favoured"}, "°C": [100, 150, 200, 250, 300, 350, 400], "Ir in a cycle": [0.015, 0.013, 0.011, 0.011, 0.011, 0.011, 0.012], "Ir from the precursor alone, with no sink for its carbon": [0.014, 0.013, 0.011, 0.011, 0.011, 0.011, 0.012], "Ir from the precursor alone, if its residues can form solids, and its carbon graphite, with no barrier": [0.015, 0.013, 0.016, 0.051, 0.23, 0.89, 2.3], "still_changing_in_the_last_cycle": "75 °C", "C left in broken ligands by its first dose": [7.2, 6.9, 5.2, 4.6, 3.9, 3.2, 3.3], "at_400_°C_where_the_cycles_give_no_growth": {"left_on_each_nm2": {"Si*": 16, "C2*": 4.3}, "most_limiting_step": "The face is still slowly filling with C, of which the doses remove less than they bring."}}, "rev-vdW-DF2, if every adsorbate crowds every other": {"50 °C": "no growth of Ir, with solid IrSi favoured", "75 to 275 °C": "no growth of Ir, with solid C favoured", "300 to 650 °C": "no growth of Ir, with solid IrSi favoured"}}, "one_simulated_cycle": {"about": "Cycle 100 of rev-vdW-DF2's simulation at 400 °C, on each nm². Only the largest amounts are given.", "doses": [{"dose": "Ir(C2H4)2(acac)", "gases_given_off_less_taken_up": {}, "left_after_its_purge": {"Si*": 17, "C2*": 5.5}}, {"dose": "Si2H6", "gases_given_off_less_taken_up": {}, "left_after_its_purge": {"Si*": 17, "C2*": 5.5}}]}, "simulated_window_up_to_400_°C": {"rev-vdW-DF2": "none", "r²SCAN+rVV10": "none", "optB88-vdW": "none", "RPBE": "none", "agreement": "No functional has one.", "rev-vdW-DF2, if every adsorbate crowds every other": "none"}}